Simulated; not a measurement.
{"formula": "BaSr2O3", "space_group": "Immm", "property": "point defect", "of": {"defect": "Ba on Sr's site"}, "method": {"name": "HSE06 supercell at one k-point, with the atoms held where r²SCAN left them after a search in PBEsol, and corrected for its size", "program": "VASP 6.6.1, with our DFT code for the band gap and the permittivities, and pydefect 0.10.1 for the correction"}, "notes": ["Charges from +2 to −2 were calculated, in a supercell of 54 atoms whose images lie 11.2 Å apart. There, at one mean-value k-point, away from Γ, VASP relaxed 17 defect structures with PBEsol, and then, with r²SCAN, the best at each charge that the defect held. A relaxation stops, often at its first step in the second functional, once it is predicted to gain under 4 meV more in the first or 8 meV in the second, and that gain is counted. One that runs out of steps may have up to 50 meV left. The size correction (after Kumagai and Oba) uses a static permittivity of 24 to 33 by axis.", "An electron that might trap itself beside it wasn't sought. Only the nearest neighbours are listed, so longer bonds may be left out.", "The remaining notes are on the crystal's structure and ground state.", "The gap in r²SCAN is typically 20 to 30% too narrow, by our tests."], "caution": "Some of these results are doubtful; see the notes after them.", "structure": {"cell": {"a": 3.726, "b": 5.301, "c": 11.267}, "sites": [["Ba", "2a", 0, 0, 0], ["Sr", "4i", 0, 0, 0.3316], ["O", "2d", 0.5, 0, 0.5], ["O", "4j", 0.5, 0, 0.1783]], "relaxed_in": "r²SCAN", "starting_structure": "a calculated one from the Alexandria database"}, "values": {"host_band_gap_eV": 3.92, "stable_charges": [0], "further_charges_may_be_stable": true, "transition_levels": []}, "ground_state": {"method": "r²SCAN", "program": "our DFT code", "energy_above_hull_meV_per_atom": 25, "magnetic_order": "none"}, "notes_on_the_results": {"notes": ["VASP then ran HSE06 on two of the defect's structures and on the perfect cell, with the atoms held. Those are the states that were stable in r²SCAN or might become so, and the hybrid hasn't tested any other charge. The valence-band top is the perfect cell's highest level, moved by r²SCAN's step from its k-point to the true top, and the gap of 3.9 eV is HSE06's by our DFT code.", "The study in r²SCAN has these doubts. A hole traps itself beside it by 0.18 eV, and in the perfect crystal by 0.24 eV, so the defect hardly binds it, and the energy and levels at a charge of +1 aren't counted. The hybrid ran only on its structures, so a level beside a charge of +1 isn't settled here either.", "The defect is neutral at every Fermi level, with no level found in the gap. No positive state was found to be stable in the gap (though the crossing (+1/0) lies only 0.16 eV inside the valence band). No negative state was found to be stable in the gap.", "Counting from the valence-band top, the study from r²SCAN's energies, in the same gap, has (+1/0) at 0.18 eV. That study's energy at a charge of +1 isn't plain r²SCAN's, whose self-interaction tends to spread a carrier. The trapped hole's energy is taken from its orbital, as calculated in the same structure without that carrier. Not all of that study's levels are settled.", "At a charge of 0, it has 6 O at 2.64 to 2.76 Å, where Sr had 6 O at 2.54 to 2.66 Å.", "HSE06 often makes so wide a gap too narrow, by a few tenths of an eV or, in the widest, by over 2 eV, so levels may lie further from one edge or both than is given, and one just inside the true gap may be missed.", "Another form of this crystal is 4 meV per atom lower, so this one may be unstable to a distortion that this supercell can't hold."], "on_the_method": {"known_error": "This sort of defect wasn't checked systematically, but donors' levels deeper than 0.1 eV were 0.3 eV from measured ones on average, and anion vacancies' 0.5 eV."}}, "run_times": {"this_property": ["Our DFT code, r²SCAN single point (6 atoms, 72 k-points): 7 s on 4 vCPUs (AMD EPYC).", "Our DFT code, HSE06 single point with band energies (6 atoms, 72 k-points, bands at 1 k-point): 9 s on 16 vCPUs (AMD EPYC).", "Our DFT code, r²SCAN single point with band energies (6 atoms, 243 k-points, bands at 4 k-points): 8 s on 4 vCPUs (AMD EPYC).", "Our DFT code, r²SCAN DFPT Γ-point phonons, permittivity and Born charges with their ground state (6 atoms, 135 k-points, further k-points of its own for the field's response): 19 s on 16 vCPUs (AMD EPYC).", "pydefect, finite-size charge corrections, 20 runs: 2 to 4 s each on 4 vCPUs, summing to 53 s.", "Its runs, timed or not, include those on the perfect crystal, and the semilocal search for the defect's structures."]}}